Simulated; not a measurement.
{"formula": "Sc2MgMnC", "space_group": "P4/mmm", "property": "altermagnetism and spin splitting", "method": {"name": "r²SCAN", "program": "dft", "known_error": "Its classing of a given order agreed with a second analysis for all 137 antiferromagnets in our tests, so it is as sure as the calculated order and structure."}, "notes": ["In the calculated order, spins are opposed in all of the Mn–Mn pairs at 3.99 Å and in none at 4.62 Å. The real crystal's pattern can be another.", "The remaining notes are on the crystal's structure and ground state.", "r²SCAN can give a metal moments that are too large, or that the real one lacks, and can choose the wrong order."], "values": {"is_altermagnet": false, "largest_spin_moment_within_a_sphere_μB": 2.97}, "structure": {"cell": {"a": 4.616, "c": 3.992}, "sites": [["Sc", "2e", 0, 0.5, 0.5], ["Mg", "1a", 0, 0, 0], ["Mn", "1c", 0.5, 0.5, 0], ["C", "1d", 0.5, 0.5, 0.5]], "relaxed_in": "r²SCAN", "starting_structure": "a calculated one from the Alexandria database"}, "ground_state": {"method": "r²SCAN", "program": "dft", "energy_above_hull_meV_per_atom": 23, "magnetic_order": "antiferromagnetic"}, "notes_on_the_results": {"notes": ["It isn't an altermagnet, since a translation takes one spin's atoms to the other's, which makes the two spins' bands the same at every k-point. None of the orders that were searched is one."]}}